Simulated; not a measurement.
{"formula": "Zr2O(PO4)2", "space_group": "Cmce", "property": "surface energy and band edges", "of": {"face": "(2 0 1)", "termination": "O (out of ZrO), with 2 O at 0.54 Å, OP at 0.97 Å, Zr (out of ZrO) at 1.20 Å and O at 1.40 Å beneath it as cut"}, "method": {"name": "r²SCAN on a slab, with HSE06 for the band edges that are marked so", "program": "dft", "known_error": "In our tests on ten faces, ionisation energies were on average 0.4 eV off in HSE06 and 0.8 in r²SCAN, and up to 1.1 and 1.7 too low (MgO), and seven faces' affinities 0.3 and 0.4 eV off on average, and up to 0.9 and 1.2; the surface energy is untested."}, "notes": ["The band edges are the crystal's own, and leave out the face's states in the gap.", "The cut isn't flat, but goes round some atoms.", "The cut breaks 9.3 Zr–O (2.07 to 2.18 Å) bonds per nm², for the two new faces together.", "The slab is bare and stoichiometric. A learned potential (PET-OMat) chose its cut and starting positions, from which r²SCAN relaxed it, with its middle held. A reconstruction may have been missed.", "The remaining notes are on the crystal's structure and ground state.", "The gap in r²SCAN is typically 20 to 30% too narrow, by our tests."], "values": {"surface_energy_J_per_m2": 0.88, "ionisation_energy_eV": 8.58, "electron_affinity_eV": 3.71, "ionisation_energy_hse06_eV": 9.42, "electron_affinity_hse06_eV": 3.39, "gap_at_face_eV": 3.56, "filled_surface_states_above_valence_top_eV": 1.32, "tensile_surface_stress_averaged_over_directions_N_per_m": 1.2, "outer_atoms_move_out_from_slab_middle_A": {"O": -0.14}}, "structure": {"cell": {"a": 6.666, "b": 8.704, "c": 11.925}, "sites": [["Zr", "8f", 0, 0.2057, 0.0627], ["P", "8f", 0, 0.1068, 0.3533], ["O", "4a", 0, 0, 0], ["O", "8f", 0, 0.0632, 0.6228], ["O", "8f", 0, 0.1383, 0.229], ["O", "16g", 0.1754, 0.1904, 0.415]], "relaxed_in": "r²SCAN", "starting_structure": "a measured one from the Crystallography Open Database", "slab": {"atoms": 156, "thickness_A": 19.3, "surface_cell": {"a": 8.7, "b": 13.12, "gamma": 70.6}}}, "ground_state": {"method": "r²SCAN", "program": "dft", "energy_above_hull_meV_per_atom": 0, "magnetic_order": "none"}, "run_times": {"this_property": ["The learned potential PET-OMat, first guess at the structure, which DFT may not use (26 atoms): 23 s on 4 vCPUs (AMD EPYC).", "The learned potential PET-OMat, screening and relaxations of candidate slabs, 4 runs: from 2.8 min (at most 128 atoms, 1 face) to 20 min (at most 128 atoms, 12 faces) on 16 vCPUs (AMD EPYC), summing to 35 min.", "r²SCAN relaxation in a fixed cell, 6 runs (cell with vacuum): from 13 s (26 atoms, 9 k-points, 7 steps) to 95 s (156 atoms, 4 k-points, 7 steps) on 16 vCPUs (AMD EPYC), summing to 5.9 min.", "r²SCAN single point, 7 runs (cell with vacuum): from 20 s (104 atoms, 2 k-points) to 2.5 min (156 atoms, 9 k-points) on 16 vCPUs, summing to 8.6 min.", "r²SCAN single point, 5 runs (26 atoms): from 17 s (48 k-points) to 38 s (72 k-points) on 4 vCPUs (AMD EPYC), summing to 2.2 min.", "r²SCAN single point with band energies, 3 runs (cell with vacuum): from 41 s (52 atoms, 16 k-points, bands at 24 k-points) to 4.6 min (156 atoms, 9 k-points, bands at 15 k-points) on 16 vCPUs (AMD EPYC), summing to 7.9 min.", "r²SCAN single point with band energies, 2 runs (26 atoms, bands at 1 k-point): 10 s (18 k-points) and 10 s (32 k-points) on 4 vCPUs (AMD EPYC).", "HSE06 single point with band energies (26 atoms, 18 k-points, bands at 4 k-points): 29 s on 16 vCPUs (AMD EPYC).", "HSE06 single point (104 atoms, 4 k-points, cell with vacuum): 33 min on 32 vCPUs (AMD EPYC).", "HSE06 single point, 2 runs (cell with vacuum): 1.8 min (26 atoms, 9 k-points) and 36 min (104 atoms, 2 k-points) on 16 vCPUs (AMD EPYC).", "Together these used 44 vCPU-hours.", "These runs were for 3 cuts of its faces together."]}}